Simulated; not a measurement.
{"formula": "Pt6CuSn", "space_group": "P4/mmm", "property": "optical response and colour of a metal", "method": {"name": "r²SCAN", "program": "dft", "known_error": "In our tests on 21 metals, its reflectance near 633 nm missed the measured one by 4 percentage points in the median, but by 19 to 28 in copper, TiN and AuAl₂, and in an earlier test by 38 in VN."}, "notes": ["The spectrum is that of independent particles, without local fields or spin–orbit coupling. The free electrons' damping isn't calculated, but taken as 0.1 eV. The transitions between bands are smeared by 0.1 eV, and their lifetimes, which would smooth peaks and dips, are left out.", "A reflectance is a flat surface's at normal incidence, and the colour is that of its mirror reflection in daylight. They and ε are means over polarisations. The film is free-standing and has that mean ε, and the sunlight is AM1.5G. The sphere is far smaller than the wavelength, and a value for a range is a mean over photon energy.", "The lowest plasmon is taken as the first energy at which ε₁ rises through zero with an ε₂ under 2, or under 5 if that zero is sharp. The strongest peak of energy loss can lie far higher. Over 8 eV ε₁ often grazes zero, so the plasmon can be many eV wide, and another zero could have counted. Its energy hasn't been tested against measurement."], "values": {"unscreened_plasma_energy_of_free_electrons_eV": 4.96, "polarisation_of_plasmon_and_onset": "none, as they are those of the mean ε", "lowest_plasmon_eV": 23.32, "interband_onset_eV": null, "reflectance_percent": {"450 nm": 60, "550 nm": 65, "633 nm": 66, "650 nm": 66}, "permittivity_at_633_nm": {"ε1": -7.8, "ε2": 35}, "interband_ε2": {"0.5 eV": 78, "0.75 eV": 44, "1 eV": 39, "1.25 eV": 29, "1.5 eV": 27, "2 eV": 32, "3 eV": 14, "5 eV": 6.5}, "plasmonic_quality_−ε1/ε2_at_633_nm": 0.23, "colour_CIELAB": {"L*": 84, "a*": -1, "b*": 3, "C*": 4}, "sunlight_absorbed_by_an_opaque_piece_percent": 35, "daylight_through_a_10_nm_film_percent": 15, "width_of_hyperbolic_range_eV": 0.0, "absorption_of_a_small_sphere_in_water_um2_per_um3": {"400 to 700 nm": 12, "700 to 1350 nm": 4.3}, "mean_interband_ε2_from_800_to_2500_nm": 40}, "structure": {"cell": {"a": 3.952, "c": 7.872}, "sites": [["Pt", "1a", 0, 0, 0], ["Pt", "1b", 0, 0, 0.5], ["Pt", "4i", 0, 0.5, 0.2396], ["Cu", "1c", 0.5, 0.5, 0], ["Sn", "1d", 0.5, 0.5, 0.5]], "relaxed_in": "r²SCAN", "starting_structure": "a calculated one from the Alexandria database"}, "ground_state": {"method": "r²SCAN", "program": "dft", "energy_above_hull_meV_per_atom": 37, "magnetic_order": "none"}, "notes_on_the_results": {"notes": ["The free electrons' plasma energy is 4.96 eV (5.0 across c and 4.9 along c). The mean ε₁ first rises through zero at 1.48 eV, but with an ε₂ of 28 that is too damped to count as a plasmon. The lowest zero that is sharp, or has little loss, is the plasmon at 23.32 eV.", "Up to 8 eV, the mean ε₂ of the transitions between bands has a local peak of 39 at 1.8 eV. It is already over 1 at 0.3 eV, the lowest energy that is looked at, so no onset is given. A clear window, in which it stays under 1 just above the plasmon, is looked for only where the plasmon lies under 5 eV.", "At 633 nm, depending on the polarisation, it reflects 64% across c and 70% along c, a contrast of 6 points.", "The absorption of a small sphere of it in water has no strong, clear peak between 0.5 and 5 eV, but rises to 77 μm² per μm³ by 5 eV. The sphere's plasmon needs ε₁ near −3.5 and a small ε₂.", "From 1.28 eV to 1.55 eV, ε₁ is negative for one polarisation and positive for another, and that is the widest of several such stretches. But to count as hyperbolic it has to be larger in size than ε₂ in both, and no such range is 0.05 eV wide. Within that stretch it comes nearest at 1.43 eV, where ε is −4.2 + 29i across c and 4.4 + 30i along c."]}, "run_times": {"this_property": ["r²SCAN single point with independent-particle optics (8 atoms, 486 k-points, 140 bands, k·p interpolation between the k-points): 2.4 min on 4 vCPUs (Intel Xeon)."]}}